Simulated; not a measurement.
{"formula": "BaSrCu2Ge2", "space_group": "P-3m1", "property": "optical response and colour of a metal", "method": {"name": "r²SCAN", "program": "dft", "known_error": "In our tests on 21 metals, its reflectance near 633 nm missed the measured one by 4 percentage points in the median, but by 19 to 28 in copper, TiN and AuAl₂, and in an earlier test by 38 in VN."}, "notes": ["The spectrum is that of independent particles, without local fields or spin–orbit coupling. The free electrons' damping isn't calculated, but taken as 0.1 eV. The transitions between bands are smeared by 0.1 eV, and their lifetimes, which would smooth peaks and dips, are left out.", "r²SCAN puts the filled d bands of Cu too high, so any transitions from them begin too low, in a true metal by some tenths of an eV.", "The lowest plasmon is taken as the first energy at which ε₁ rises through zero with an ε₂ under 2, or under 5 if that zero is sharp. The strongest peak of energy loss can lie far higher."], "values": {"unscreened_plasma_energy_of_free_electrons_eV": 4.48, "least_unscreened_plasma_energy_over_polarisations_eV": 1.42, "polarisation_of_plasmon_and_onset": "across c", "lowest_plasmon_eV": 2.98, "interband_onset_eV": null, "width_of_clear_window_above_plasmon_eV": 0.0, "reflectance_percent": {"450 nm": 41, "550 nm": 60, "633 nm": 59, "650 nm": 59}, "permittivity_at_633_nm": {"ε1": -3.8, "ε2": 11}, "dip_in_reflectance": {"wavelength_nm": 400, "reflectance_percent": 16}, "interband_ε2": {"0.5 eV": 12, "0.75 eV": 9.8, "1 eV": 19, "1.25 eV": 23, "1.5 eV": 16, "2 eV": 10, "3 eV": 3.0, "5 eV": 5.8}, "plasmonic_quality_−ε1/ε2_at_633_nm": 0.35, "colour_CIELAB": {"L*": 81, "a*": -6, "b*": 17, "C*": 18}, "sunlight_absorbed_by_an_opaque_piece_percent": 44, "daylight_through_a_10_nm_film_percent": 43, "width_of_hyperbolic_range_eV": 0.16, "absorption_of_a_small_sphere_in_water_um2_per_um3": {"400 to 700 nm": 35, "700 to 1350 nm": 4.5}, "mean_interband_ε2_from_800_to_2500_nm": 16}, "structure": {"cell": {"a": 4.22, "c": 9.58}, "sites": [["Ba", "1a", 0, 0, 0], ["Sr", "1b", 0, 0, 0.5], ["Cu", "2d", "1/3", "2/3", 0.2623], ["Ge", "2d", "1/3", "2/3", 0.7407]], "relaxed_in": "r²SCAN", "starting_structure": "a calculated one from the Alexandria database"}, "ground_state": {"method": "r²SCAN", "program": "dft", "energy_above_hull_meV_per_atom": 46, "magnetic_order": "none"}, "notes_on_the_results": {"notes": ["A reflectance is a flat surface's at normal incidence, and the colour is that of its mirror reflection in daylight. They and ε are means over polarisations. The film is free-standing, and the sunlight is AM1.5G. The sphere is far smaller than the wavelength, and a value for a range is a mean over photon energy. The dip is the lowest clear local minimum from 390 to 750 nm, and its place is only rough.", "The crystal is so anisotropic that the film is calculated from the whole tensor of ε, and not from its mean. The film's value is the daylight that passes through flat grains which are much wider than the wavelength, averaged over all their orientations, for unpolarised light that falls face on. A single crystal 10 nm thick would pass 40 to 49%, depending on its orientation. A film whose grains are far smaller than its thickness would pass 43%, by Bruggeman's effective medium. We haven't tested either model of the grains against a measured film, and grains of a size between them can give a value outside both.", "The free electrons' plasma energy is 4.48 eV (5.4 across c and 1.4 along c). The plasmon is given for light polarised across c, where the crystal conducts best. With the transitions between bands, the lowest plasmon lies at 2.98 eV, where that polarisation's ε₁ rises through zero and ε₂, with the free electrons' part, is 1.7. By axis, the lowest plasmons are: 2.98 eV across c and none under 8 eV (a zero at 0.34 eV is too damped) along c.", "Up to 8 eV, the mean ε₂ of the transitions between bands has local peaks of 23 at 1.2 eV and 8.2 at 3.8 eV. For light polarised across c, the ε₂ of the transitions between bands is already over 1 at 0.3 eV, the lowest energy that is looked at, so no onset is given. It is over 1 at the plasmon, so no clear window, in which it would stay under 1, opens there.", "At 633 nm, by axis, ε is −9.9 + 9.7i across c and 8.6 + 13i along c. Depending on the polarisation, it reflects 68% across c and 41% along c, a contrast of 28 points by the unrounded values.", "Between 0.5 and 5 eV, a small sphere of it in water absorbs with its most prominent peak at 2.61 eV, where its cross-section for each volume is 68 μm² per μm³ and ε is −3.3 + 3.0i for the polarisation that absorbs most. The sphere's plasmon needs ε₁ near −3.5 and a small ε₂.", "From 1.53 eV to 1.69 eV the crystal is hyperbolic: ε₁ is negative for one polarisation and positive for another, and in both larger in size than ε₂. The loss matters least at 1.61 eV, where ε is −16 + 15i across c and 12 + 11i along c. Its lower end is set by the negative ε₁, and just beyond it ε is −19 + 19i across c. Its upper end is set by the positive ε₁, and just beyond it ε is 11 + 11i along c."]}, "run_times": {"this_property": ["r²SCAN single point with independent-particle optics (6 atoms, 500 k-points, 96 bands, k·p interpolation between the k-points): 42 s on 4 vCPUs (AMD EPYC)."]}}